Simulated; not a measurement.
{"formula": "Ca2Mg2GeSi", "space_group": "P4mm", "property": "point defect", "of": {"defect": "Ge on Si's site"}, "method": {"name": "DD-RSH-CAM supercell at one k-point, with the atoms held where r²SCAN left them after a search in PBEsol, and corrected for its size", "program": "VASP 6.6.1, with our DFT code for the band gap and the permittivities, and pydefect 0.10.1 for the correction"}, "notes": ["Charges from +2 to −2 were calculated, in a supercell of 48 atoms whose images lie 11.4 Å apart. There, at one mean-value k-point, away from Γ, VASP relaxed 15 defect structures with PBEsol, and then, with r²SCAN, the best at each charge that the defect held. A relaxation stops, often at its first step in the second functional, once it is predicted to gain under 4 meV more in the first or 8 meV in the second, and that gain is counted. One that runs out of steps may have up to 50 meV left. The size correction (after Kumagai and Oba) uses a static permittivity of 23 to 27 by axis, from our DFT code's perturbation theory with r²SCAN. That functional gives this crystal a direct gap of only 0.32 eV, so the permittivity is a rough one, from a coarse k-mesh that avoids the points of high symmetry.", "An electron that might trap itself beside it wasn't sought. Only the nearest neighbours are listed, so longer bonds may be left out."], "caution": "Some of these results are doubtful; see the notes after them.", "structure": {"cell": {"a": 4.391, "c": 7.295}, "sites": [["Ca", "1a", 0, 0, 0], ["Ca", "1b", 0.5, 0.5, 0.3086], ["Mg", "2c", 0.5, 0, 0.6554], ["Ge", "1a", 0, 0, 0.4214], ["Si", "1b", 0.5, 0.5, 0.8853]], "relaxed_in": "r²SCAN", "starting_structure": "a calculated one from the Open Quantum Materials Database"}, "values": {"host_band_gap_eV": 0.39, "stable_charges": [0], "transition_levels": []}, "ground_state": {"method": "r²SCAN", "program": "our DFT code", "energy_above_hull_meV_per_atom": 24, "magnetic_order": "none"}, "notes_on_the_results": {"notes": ["Those differ slightly, which adds to the error of any difference between the runs, and can by itself fail a check.", "VASP then ran DD-RSH-CAM on one of the defect's structures and on the perfect cell, with the atoms held. Those are the states that were stable in r²SCAN or might become so, and the hybrid hasn't tested any other charge. The valence-band top is the perfect cell's highest level, moved by r²SCAN's step from its k-point to the true top, and the gap of 0.4 eV is DD-RSH-CAM's by our DFT code. DD-RSH-CAM's share of exact exchange falls from 100% at short range to 6% at long range, which is the inverse of the crystal's electronic permittivity, and is half way between at 0.4 Å.", "The defect is neutral at every Fermi level, with no level found in the gap. No positive state was found to be stable in the gap. No negative state was found to be stable in the gap.", "Counting from the valence-band top, the study from r²SCAN's energies, in HSE06's gap of 0.5 eV, has no level in the gap.", "At a charge of 0, it has 4 Mg at 2.79 Å and 5 Ca at 3.08 to 3.22 Å, where Si had 4 Mg at 2.76 Å and 5 Ca at 3.09 to 3.22 Å.", "The remaining notes are on the crystal's structure and ground state.", "In r²SCAN, a gap as narrow as this crystal's is often half the real one, or less."], "on_the_method": {"known_error": "This sort of defect wasn't checked systematically, but donors' levels deeper than 0.1 eV were 0.4 eV from measured ones on average, and anion vacancies' 0.2 eV."}}, "run_times": {"this_property": ["Our DFT code, r²SCAN DFPT permittivity and Born charges with their ground state (6 atoms, 294 k-points, further k-points of its own for the field's response): 96 s on 16 vCPUs (Intel Xeon).", "Our DFT code, RPA@r²SCAN dielectric matrix at one q-point with its ground state (6 atoms, 4 k-points, 1,262 empty bands, 150 eV screening cutoff): 27 s on 16 vCPUs (Intel Xeon).", "Our DFT code, DD-RSH-CAM single point (6 atoms, 108 k-points): 36 s on 16 vCPUs (Intel Xeon).", "Our DFT code, DD-RSH-CAM's screened stand-in single point with band energies, 6 runs (6 atoms, 108 k-points): from 57 s (bands at 3 k-points) to 2.0 min (bands at 4 k-points) on 16 vCPUs (Intel Xeon), summing to 7.7 min.", "Our DFT code, r²SCAN single point (6 atoms, 64 k-points): 7 s on 4 vCPUs (Intel Xeon).", "Our DFT code, HSE06 single point with band energies, 6 runs (6 atoms, 108 k-points): from 31 s (bands at 4 k-points) to 97 s (bands at 6 k-points) on 16 vCPUs, summing to 6.1 min.", "Our DFT code, r²SCAN single point with band energies (6 atoms, 128 k-points, bands at 4 k-points): 9 s on 4 vCPUs (Intel Xeon).", "Our DFT code, r²SCAN DFPT permittivity and Born charges with their ground state (6 atoms, 75 k-points): 3.2 min on 4 vCPUs (Intel Xeon).", "Our DFT code, r²SCAN DFPT Γ-point phonons with their ground state (6 atoms, 75 k-points): 10 min on 4 vCPUs (Intel Xeon).", "pydefect, finite-size charge corrections, 12 runs: 2 to 3 s each on 4 vCPUs, summing to 26 s.", "Its runs, timed or not, include those on the perfect crystal, and the semilocal search for the defect's structures."]}}